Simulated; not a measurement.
{"what": "Modifying a surface, as before an etch: added Cl, on bare β-Si₃N₄(10-10)", "coverage": "18 Cl atoms in the cell, which is 13.6 per nm², or 3 for each (1×1) cell of the unreconstructed face", "series": "The coverage changes, through 2, 4, 6, 8, 12 and 18 in the cell.", "method": "Plane-wave PAW DFT in our DFT code, with a smooth cutoff centred on 570 eV, a Γ-centred 2×2 mesh, a dipole correction, and Gaussian smearing of 0.02 eV, extrapolated to zero. Slabs and gases were relaxed in r²SCAN+rVV10. RPBE, rev-vdW-DF2 and HSE06 are single points on the r²SCAN+rVV10 structures and lattice, and of those only rev-vdW-DF2 has dispersion. The cell keeps the untreated lattice, so a modified layer can be strained. Energies have no zero-point, thermal or spin–orbit terms, and none is a barrier. Each slab's energy had a search for lower electronic states, spin-polarised ones included (a lighter one in HSE06). Each gas is the lowest of a few shapes, in each functional's own lowest spin, which needn't be the measured ground state.", "starting_surface": "H₁₂N₄₈Si₃₆, over 132.4 Å². The slab was cut from the bulk crystal, with six planes of Si. Its lowest layers are held at the bulk's places, and their cut bonds are capped with H. Its top was annealed with the learned potential PET-MAD-S 1.6, and r²SCAN+rVV10 then chose among several forms. This is the cleaved face, on which half of the threefold Si atoms have sunk towards a fourth N. It has states in the gap.", "search": "Basin hopping with short anneals, on the learned potentials PET-MAD-XS and PET-MAD-S (1.6), which have no spin, tried 22,205 structures, with the added atoms on the surface, in its bonds and beneath it. From the lowest, 200 more were tried on another learned potential. In at least one round the lowest there didn't count, as part of its layer had come off or stood too high. The surface's own atoms could move, but none was added or lost. A structure didn't count if a molecule had come off, if two like added atoms had bonded, if one lay among the held atoms, or if it stood over 6 Å above the starting top. DFT calculated 20 of them and relaxed 9, with PET-MAD-S choosing the optimiser's steps. DFT ranked them without spin, apart from the few that had a search for lower states, and then tried 8 of the others again with spin. The lowest in this cell needn't be the real surface's form, nor one that it can reach.", "known_errors": "This surface's values haven't been checked against measurements. On elemental metals, r²SCAN+rVV10 overbound 14 measured adatoms by a mean 12% of their bonds (0.41 eV), and RPBE erred by 5%. Against nine measured enthalpies of reactions among main-group gases, the bare electronic energies were off by a mean 2% (0.16 eV) in r²SCAN+rVV10, 8% in RPBE, 5% in rev-vdW-DF2 and 2% in HSE06. Against four of tungsten's fluorides, which also lack spin–orbit coupling, r²SCAN+rVV10 overbound by a mean 7% (0.9 eV). Removal energies haven't been checked against measurements, and aren't etch rates. They can jump by several eV between coverages, with how well the hole heals. Of about 1,600 whose remaining atoms another calculation also reached, a fifth were over 10% lower with the rest in its lowest known form. RPBE's removal energies can be far below the others'. In one test each on Si, TiN and HfO₂, relaxing the slabs in RPBE at its own volume raised them by 1, 5 and 19% (up to 0.65 eV), which closed under a fifth of that difference. A second search, twice as hard and from another seed, ended over 0.05 eV a cell above or below the first in 3 of 78 plain overlayers, and in 33 of 76 rebuilt layers. Those 33 differed by a median 3% of the mean reaction energy (0.04 eV), and four by over 10%. On the same structures and one k-point, VASP differed from our DFT code by a mean 0.7% in both 173 reaction energies (0.01 eV) and 100 removal energies (0.03 eV). Lower structures can still have been missed. A rebuilt layer's shift of levels depends on the structure that its search ended in, which all the methods share. In 76 such layers a second search moved it by a mean 22% (0.24 eV) in r²SCAN+rVV10, and by up to 2 eV, with a change of sign. It moved 78 plain overlayers' shifts by a mean 4%, and seven of those by 0.05 to 0.5 eV.", "lowest_structure_in_r²SCAN+rVV10": "Back bonds broken in the cell: 18. Added atoms that lie beneath a neighbour: 1. Atoms other than H, N, O, S and halogens that lie over 1.2 Å from the starting places that they best match: 4 Si (up to 5.7 Å; 3 lifted by over 1.5 Å, and at most 4.9). New bonds among the surface's own atoms: 3 Si–N and 4 N–N. Formed, and still on the surface: 2 N₃.", "reaction_energies_eV (negative is downhill)": [{"reaction": "1/2 Cl₂(g) → Cl(surface)", "mean_from_the_starting_surface": {"r²SCAN+rVV10": -0.98, "RPBE": -0.6, "rev-vdW-DF2": -0.9, "HSE06": -0.75}, "methods_on_its_sign": "they agree", "mean_from_12_to_18_in_the_cell": {"r²SCAN+rVV10": 0.5, "RPBE": 0.5, "rev-vdW-DF2": 0.48, "HSE06": 0.74}}, {"reaction": "Cl(g) → Cl(surface)", "mean_from_the_starting_surface": {"r²SCAN+rVV10": -2.29, "RPBE": -1.89, "rev-vdW-DF2": -2.32, "HSE06": -2.06}, "methods_on_its_sign": "they agree"}, {"reaction": "HCl(g) → Cl(surface) + 1/2 H₂(g)", "mean_from_the_starting_surface": {"r²SCAN+rVV10": -0.02, "RPBE": 0.31, "rev-vdW-DF2": -0.04, "HSE06": 0.23}, "methods_on_its_sign": "they disagree"}], "taking_off_an_atom": {"about": "The energy to take one atom of the surface into the gas, alone or with ligands from within 5 Å. PET-MAD-S ranked up to 12 unlike atoms that have enough within that reach, mostly with only their own and the nearest others, and DFT relaxed what the easiest of those left behind. That had no further search, so each value is an upper bound on its reaction's energy in this cell. A lone atom was taken from a modified site. Bonds and moves are net changes, since a like atom can drop into the hole. Only these products were tried.", "from_this_surface": [{"leaves_as": "SiCl₄(g)", "its_unpaired_electrons_in_r²SCAN+rVV10": 0, "energy_eV": {"r²SCAN+rVV10": 2.59, "RPBE": 0.96, "rev-vdW-DF2": 2.47, "HSE06": 1.72}, "methods_on_the_sign": "they agree", "bonds_cut": {"Si–N": 1, "Cl–N": 1}, "net_bonds_gained_by_the_rest": {"Cl–N": 1}, "its_ligands": "It had 3 of its 4 ligands, and took 1 from other atoms.", "atoms_tried": 6, "largest_move_of_the_rest_Å": 1.47}]}, "the_modified_layer": {"about": "All in r²SCAN+rVV10, as means over each group. For the surface's own atoms, two numbers are the values before and after the modification. Bonds are judged by distance. A back bond joins two of the starting surface's atoms, other than H and terminal groups, and counts as broken once it's 25% longer, its N is within 1.2 Å of another, or another atom has gone into it. ICOHP (more negative for a stronger covalent bond, and not a bond energy) and the bond order ICOBI come from our DFT code's own, still provisional projection, and compare only between bonds of the same elements. Bader's charges are left out where their basins are in doubt. Löwdin's depend on the projection, and show only trends.", "added_atoms": [{"atoms": "14 Cl, bonded to 1 Si", "height_over_those_Å": 1.06, "Bader_charge_e": -0.78, "Löwdin_charge_e": -0.19, "Cl–Si": {"length_Å": 2.029, "range_Å": [1.96, 2.09], "ICOHP_eV": -7.85, "ICOBI": 0.9}}, {"atoms": "2 Cl, bonded to 1 N", "height_over_those_Å": 0.5, "Bader_charge_e": 0.03, "Löwdin_charge_e": 0.11, "Cl–N": {"length_Å": 1.749, "ICOHP_eV": -7.18, "ICOBI": 0.95}}, {"atoms": "1 Cl, bonded to 2 Si", "height_over_those_Å": 1.35, "Bader_charge_e": -0.79, "Löwdin_charge_e": -0.07, "Cl–Si": {"length_Å": 2.243, "range_Å": [2.16, 2.33], "ICOHP_eV": -4.71, "ICOBI": 0.54}}, {"atoms": "1 Cl, bonded to 1 Si, with at least one of those over 0.6 Å above it", "height_over_those_Å": -0.74, "Bader_charge_e": -0.76, "Löwdin_charge_e": -0.19, "Cl–Si": {"length_Å": 2.022, "ICOHP_eV": -7.82, "ICOBI": 0.91}}], "lowest_and_highest_added_atom_over_the_starting_top_Å": [-0.95, 5.83], "mean_distance_to_the_nearest_like_added_atom_Å": {"Cl": 3.19}, "the_surface's_atoms": [{"atoms": "2 lifted N, bonded to 1 Cl of the added atoms", "rise_Å": 2.85, "Bader_charge_e": [-2.34, -1.63], "change_of_Löwdin_charge_e": 0.24, "back_bonds_an_atom": {"before": 2.5, "kept": 1.0, "broken": 1.5, "new": {"Si": 1.0}}, "kept_back_bonds": {"to": "Si", "length_Å": [1.625, 1.756], "ICOHP_eV": [-10.25, -7.6], "ICOBI": [1.105, 0.75]}}, {"atoms": "8 Si, bonded to 1 Cl of the added atoms", "rise_Å": 0.4, "Bader_charge_e": [3.14, 3.15], "change_of_Löwdin_charge_e": -0.11, "back_bonds_an_atom": {"before": 3.6, "kept": 2.9, "broken": 0.8, "new": {"N": 0.1}}, "kept_back_bonds": {"to": "N", "length_Å": [1.716, 1.738], "ICOHP_eV": [-8.45, -8.04], "ICOBI": [0.856, 0.806]}}, {"atoms": "1 lifted Si, bonded to 1 Cl of the added atoms", "rise_Å": 1.88, "Bader_charge_e": [3.11, 3.15], "change_of_Löwdin_charge_e": -0.13, "back_bonds_an_atom": {"before": 4.0, "kept": 2.0, "broken": 2.0, "new": {"N": 1.0}}, "kept_back_bonds": {"to": "N", "length_Å": [1.694, 1.768], "ICOHP_eV": [-8.43, -7.73], "ICOBI": [0.834, 0.786]}}, {"atoms": "1 Si, bonded to 2 Cl of the added atoms", "rise_Å": -0.24, "Bader_charge_e": [3.2, 3.12], "change_of_Löwdin_charge_e": -0.18, "back_bonds_an_atom": {"before": 4.0, "kept": 2.0, "broken": 2.0}, "kept_back_bonds": {"to": "N", "length_Å": [1.768, 1.679], "ICOHP_eV": [-7.33, -8.56], "ICOBI": [0.686, 0.862]}}, {"atoms": "2 lifted Si, bonded to 3 Cl of the added atoms", "rise_Å": 4.71, "Bader_charge_e": [3.2, 3.08], "change_of_Löwdin_charge_e": -0.26, "back_bonds_an_atom": {"before": 4.0, "kept": 0.5, "broken": 3.5, "new": {"N": 0.5}}, "kept_back_bonds": {"to": "N", "length_Å": [1.619, 1.751], "ICOHP_eV": [-10.51, -7.49], "ICOBI": [1.106, 0.763]}}], "broken_back_bonds_in_the_cell": 18}, "levels_eV": {"about": "The edges are the highest filled and lowest empty levels on the mesh, from the vacuum over the top face. The whole slab's are often states of its untreated back, so the upper half's take only levels with a third or more of their weight above about the starting slab's middle, and can jump by 1 eV or more as a level crosses that share. They are a thin slab's, which may be surface states, and aren't the bulk's ionisation energy or electron affinity.", "edges": {"r²SCAN+rVV10": {"before": {"whole_slab": [-5.14, -3.24], "upper_half": [-5.14, -3.24]}, "after": {"whole_slab": [-5.47, -4.95], "upper_half": [-5.47, -4.95]}}, "HSE06": {"before": {"whole_slab": [-5.7, -2.94], "upper_half": [-5.7, -2.94]}, "after": {"whole_slab": [-6.08, -4.5], "upper_half": [-6.08, -4.5]}}}, "rise_of_the_vacuum_level_over_the_held_atoms'_potential": {"r²SCAN+rVV10": 0.14, "RPBE": 0.23, "rev-vdW-DF2": 0.11, "HSE06": 0.11}}, "other_structures": {"others_that_r²SCAN+rVV10_relaxed_to_within_0.01_to_0.2_eV_a_cell": 2}, "structure": {"about": "Relaxed in r²SCAN+rVV10, in Cartesian Å, and without its 36 deepest atoms.", "cell": [[11.558, 0.0, 0.0], [-1.572, 11.451, 0.0], [0.0, 0.0, 26.0]], "added": ["Cl -0.37 2.94 14.21", "Cl 5.27 7.47 13.66", "Cl 6.80 10.29 13.08", "Cl 2.32 4.03 12.65", "Cl 1.35 0.89 12.30", "Cl 3.84 10.06 11.70", "Cl 7.77 7.63 11.48", "Cl 10.68 4.83 11.38", "Cl 5.41 5.30 10.98", "Cl 7.61 3.16 10.89", "Cl 0.66 9.30 10.84", "Cl 9.57 0.77 10.66", "Cl 2.76 6.91 10.66", "Cl 2.10 3.68 8.78", "Cl 5.12 11.24 8.72", "Cl 7.36 9.23 8.56", "Cl 2.97 6.45 7.57", "Cl 9.69 0.83 7.43"], "others": ["Si 0.71 2.81 12.50", "Si 6.15 8.58 12.22", "N -0.24 3.23 11.13", "N 5.00 8.97 10.95", "N 4.26 1.73 10.64", "Si 10.75 2.25 9.79", "Si 4.18 8.05 9.70", "N 4.31 1.69 9.52", "N 0.44 1.44 9.07", "Si 8.11 3.69 9.00", "Si 5.81 5.56 8.98", "Si 1.43 9.44 8.95", "N 9.81 3.38 8.76", "N 3.16 9.18 8.75", "N 5.35 7.24 8.71", "Si -0.70 11.40 8.70", "N 7.55 5.30 8.69", "N 1.03 11.08 8.53", "N 10.17 6.08 8.49", "N 4.42 1.69 8.28", "N -0.16 5.66 8.26", "N 9.60 7.20 8.24", "N 10.02 10.12 8.22", "N 5.01 4.48 8.04", "N 0.57 8.33 7.94", "N 7.17 2.63 7.91", "Si -1.12 8.69 7.59", "Si 5.52 3.06 7.52", "Si 1.02 6.77 7.49", "Si 10.52 4.22 7.41", "Si 7.75 1.14 7.41", "Si 6.17 8.09 7.39", "Si 8.30 6.11 7.38", "Si 3.85 9.87 7.33", "Si 3.35 0.53 7.32", "Si 1.74 3.10 6.87", "N 4.93 8.92 6.44", "N 7.12 6.98 6.43", "N 2.80 10.88 6.42", "N 9.30 5.04 6.40", "N 0.07 3.35 6.40", "N 2.27 1.47 6.38", "N 10.12 8.26 5.94", "N 5.11 2.54 5.93", "N 7.20 0.59 5.92", "N 2.69 4.19 5.89", "N 0.68 6.34 5.89", "N 7.79 10.04 5.80", "Si 6.14 1.52 5.00", "Si 6.75 11.06 5.00", "Si 3.95 3.42 5.00", "Si 8.94 9.15 5.00", "Si -0.43 7.24 5.00", "Si 1.76 5.33 5.00", "Si 2.61 10.73 4.63", "Si 4.80 8.82 4.63", "Si 2.00 1.19 4.63", "Si 6.99 6.91 4.63", "Si 9.18 5.00 4.63", "Si -0.19 3.10 4.63"]}, "run_times": ["r²SCAN+rVV10 relaxation of the starting surface in our DFT code, with other functionals' single points (96 atoms): 328 s on 16 vCPUs (AMD EPYC).", "r²SCAN+rVV10 relaxations of a gas in our DFT code, with other functionals' single points, 5 runs (1 to 5 atoms): 29 to 291 s each on 8 vCPUs (AMD EPYC).", "relaxations with the treatment undone, on the learned potential PET-MAD-S (1.6): 24 s on 16 vCPUs (AMD EPYC 9755).", "HSE06 single points in our DFT code, from r²SCAN+rVV10's states, 2 runs (96 to 114 atoms): 635 to 1,097 s each on 32 vCPUs (Intel Xeon).", "basin hopping on the learned potentials PET-MAD-XS and PET-MAD-S (1.6), 2 runs (114 atoms): 2,666 to 2,839 s each on 16 vCPUs (AMD EPYC, Intel Xeon).", "random changes to structures, with no calculation: 10 s on 4 vCPUs (AMD EPYC).", "relaxations with a learned potential, and not DFT (114 atoms): 23 s on one shared H100.", "r²SCAN+rVV10 relaxations of a coverage's candidates in our DFT code, with other functionals' single points, 2 runs (114 atoms): 1,865 to 2,027 s each on 16 vCPUs (AMD EPYC, Intel Xeon 6975P-C).", "r²SCAN+rVV10 relaxations of the surfaces that products leave behind, in our DFT code, with other functionals' single points (109 atoms): 724 s on 16 vCPUs (AMD EPYC)."]}